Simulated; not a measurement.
{"formula": "CaFeO2Cl", "space_group": "C2/m", "property": "phonon spectrum", "method": {"name": "harmonic phonons by finite displacements in r²SCAN+U", "program": "The DFT code for the forces and phonopy 4.13 for the interpolation, with our own scripts for the force constants and sums", "known_error": "In our tests of r²SCAN on magnetic insulators, mostly with a U, the highest optical frequency at Γ, without any longitudinal shift, was typically 1% from the measured one and at worst 35% (17 crystals), and the entropy, which lacks the spins' part, up to 22% too low (4)."}, "notes": ["The force constants are from frozen waves at 8 distinct wavevectors, on a superlattice that is at least 7 Å across.", "Its magnetic state has less symmetry than its space group, as has any distortion that comes with it, which can split modes, and where it makes two kinds of one named point, the softer is listed.", "The LO–TO splitting is from Born charges and ε∞ found by perturbation theory with PBEsol+U, on the crystal as relaxed in PBEsol+U, with a U of 3.5 eV on Fe, so the longitudinal modes and the highest frequency are less sure than the rest.", "The optical frequencies at Γ are without the shift of the longitudinal modes.", "On a superlattice under 10 Å across the displacements may be off by 5% or more, since it has few of the long waves on which they rest.", "The sums over the modes are given whether or not the crystal survives to each temperature, and leave out anharmonicity, thermal expansion and the spins' part.", "An instability between the calculated wavevectors could be missed, as could a weak one to a uniform strain.", "The Debye temperature is that of a Debye spectrum with the same mean frequency, and can lie far from the usual one, which rests on the sound waves.", "The dispersion's lines are in the reciprocal axes of the conventional cell, and run from Γ up to the wave that doubles the primitive cell. A point with * is interpolated, which is least sure for the lowest branches, and can make a real mode imaginary. At ζ = 0 the longitudinal modes have their shift for that direction. On a superlattice under 10 Å across, a low mode with * can be off by half or more, as one was in our test of HfVGe. The moments make some equivalent directions unlike. Each line is only one of those, and its indices don't say which.", "Wavevectors q are in the reciprocal axes of the conventional cell.", "The remaining notes are on the crystal's structure and ground state.", "In our tests on oxides, the gap in r²SCAN with a U missed measured ones by 0.5 eV on average, and was about as often too wide as too narrow.", "r²SCAN+U can choose the wrong magnetic order, or give one to a crystal that really has none."], "structure": {"cell": {"a": 10.04, "b": 3.821, "c": 8.719, "beta": 103.37}, "sites": [["Ca", "4i", 0.1091, 0, 0.2932], ["Fe", "4i", 0.3632, 0, 1.0006], ["O", "4i", 0.1827, 0, 0.0536], ["O", "4i", 0.4754, 0, 0.8369], ["Cl", "4i", 0.1642, 0, 0.6256]], "relaxed_in": "r²SCAN+U (U = 2.5 eV on Fe)", "starting_structure": "a measured one from the Crystallography Open Database"}, "values": {"has_imaginary_modes": false, "highest_frequency_cm-1": 659, "optical_frequencies_at_gamma_cm-1": [100, 105, 107, 131, 160, 164, 174, 176, 181, 192, 197, 204, 235, 254, 279, 332, 362, 390, 395, 403, 424, 467, 497, 536, 570, 606, 634], "highest_longitudinal_frequency_at_gamma_cm-1": 659, "frequencies_at_zone_boundary_cm-1": {"q = (0, 0, 1/2)": [30, 51, 72, 82, 86, 115, 121, 157, 160, 161, 182, 186, 192, 196, 204, 264, 282, 297, 331, 363, 391, 395, 404, 437, 469, 505, 536, 570, 636, 653], "q = (1, 0, 1/2)": [72, 84, 88, 105, 118, 123, 135, 144, 166, 175, 181, 201, 210, 211, 224, 243, 252, 260, 282, 360, 384, 407, 421, 458, 464, 529, 573, 589, 604, 630], "q = (1, 0, 0)": [82, 93, 94, 111, 117, 122, 135, 137, 154, 166, 176, 191, 202, 221, 224, 243, 269, 276, 280, 354, 384, 407, 421, 455, 458, 528, 573, 588, 601, 640], "q = (1/2, 1/2, 0)": [101, 110, 125, 129, 134, 141, 157, 163, 164, 186, 187, 208, 210, 228, 261, 282, 290, 302, 325, 326, 344, 383, 404, 411, 486, 498, 556, 577, 630, 633], "q = (1/2, 1/2, 1/2)": [103, 115, 118, 132, 132, 140, 159, 162, 173, 173, 194, 208, 209, 220, 264, 278, 294, 305, 320, 333, 353, 378, 401, 412, 472, 505, 554, 579, 625, 640]}, "dispersion_cm-1": {"(ζ, 0, 0)": {"ζ = 0": [0, 0, 0, 100, 105, 107, 132, 161, 164, 176, 181, 192, 197, 204, 206, 235, 255, 279, 342, 362, 392, 395, 403, 460, 467, 536, 552, 570, 634, 642], "ζ = 1/2*": [56, 59, 92, 103, 108, 114, 142, 151, 155, 166, 177, 183, 185, 213, 218, 249, 264, 277, 315, 354, 387, 402, 410, 460, 464, 531, 572, 573, 615, 643], "ζ = 1": [82, 93, 94, 111, 117, 122, 135, 137, 154, 166, 176, 191, 202, 221, 224, 243, 269, 276, 280, 354, 384, 407, 421, 455, 458, 528, 573, 588, 601, 640]}, "(0, ζ, 0)": {"ζ = 0": [0, 0, 0, 100, 105, 117, 131, 161, 164, 174, 176, 181, 192, 199, 204, 235, 254, 279, 332, 362, 395, 403, 424, 445, 492, 536, 570, 571, 606, 634], "ζ = 1/2*": [108, 111, 124, 128, 130, 149, 155, 159, 170, 176, 178, 200, 216, 245, 262, 276, 282, 310, 315, 339, 356, 368, 405, 409, 477, 515, 545, 579, 628, 636], "ζ = 1": [82, 93, 94, 111, 117, 122, 135, 137, 154, 166, 176, 191, 202, 221, 224, 243, 269, 276, 280, 354, 384, 407, 421, 455, 458, 528, 573, 588, 601, 640]}, "(0, 0, ζ)": {"ζ = 0": [0, 0, 0, 100, 105, 107, 132, 161, 169, 176, 180, 181, 192, 197, 204, 235, 279, 311, 333, 362, 391, 395, 403, 436, 469, 504, 536, 570, 634, 649], "ζ = 1/4*": [20, 30, 50, 90, 92, 113, 141, 151, 161, 169, 181, 185, 192, 197, 204, 250, 280, 306, 332, 362, 391, 395, 403, 437, 469, 504, 536, 570, 635, 651], "ζ = 1/2": [30, 51, 72, 82, 86, 115, 121, 157, 160, 161, 182, 186, 192, 196, 204, 264, 282, 297, 331, 363, 391, 395, 404, 437, 469, 505, 536, 570, 636, 653]}}, "density_of_states": {"bin_width_cm-1": 40, "percent_of_modes": [0, 2, 11, 13, 14, 7, 9, 6, 5, 6, 6, 3, 3, 4, 4, 6, 1]}, "mean_frequency_cm-1": 293, "mean_frequency_by_element_cm-1": {"Ca": 202, "Fe": 258, "O": 430, "Cl": 147}, "debye_temperature_of_the_mean_frequency_K": 563, "widest_gap_cm-1": 0, "zero_point_energy_meV_per_atom": 54.6, "vibrational_free_energy_meV_per_atom": {"50 K": 54, "100 K": 52, "200 K": 41, "298 K": 21, "600 K": -78, "1000 K": -266}, "vibrational_entropy_J_per_K_mol_atoms": {"50 K": 1.5, "100 K": 6.0, "200 K": 15.5, "298 K": 23.1, "600 K": 38.8, "1000 K": 51.1}, "isochoric_heat_capacity_J_per_K_mol_atoms": {"50 K": 3.6, "100 K": 9.9, "200 K": 17.3, "298 K": 20.6, "600 K": 23.7, "1000 K": 24.5}, "isochoric_specific_heat_at_298_K_J_per_g_K": 0.631, "mean_on_site_force_constant_N_per_m": {"Ca": 112, "Fe": 283, "O": 194, "Cl": 50}, "rms_displacement_along_one_axis_at_298_K_Å": {"Ca": 0.096, "Fe": 0.08, "O": 0.088, "Cl": 0.116}, "rms_displacement_along_one_axis_at_0_K_Å": {"Ca": 0.05, "Fe": 0.04, "O": 0.056, "Cl": 0.06}, "rms_displacement_by_axis_at_298_K_Å": {"Ca": {"a": 0.109, "b": 0.085, "c": 0.092}, "Fe": {"a": 0.068, "b": 0.074, "c": 0.092}, "O": {"a": 0.082, "b": 0.08, "c": 0.097}, "Cl": {"a": 0.108, "b": 0.13, "c": 0.11}}}, "ground_state": {"method": "r²SCAN+U", "program": "dft", "energy_above_hull_meV_per_atom": 0, "magnetic_order": "antiferromagnetic"}, "notes_on_the_results": {"notes": ["The zone's boundary is listed only where a wave doubles the cell. The softest mode there has 39% of its kinetic energy on Fe, 25% on Ca, 22% on O and 14% on Cl, and moves the atoms mostly along b.", "The spectrum has no gap wider than 6 cm⁻¹.", "The forces are those of its calculated antiferromagnetic order at 0 K."]}, "run_times": {"this_property": ["r²SCAN+U single point, 145 runs (spin-polarised): from 9 s (20 atoms, 64 k-points) to 64 s (40 atoms, 32 k-points) on 16 vCPUs, summing to 77 min.", "PBEsol+U single point (20 atoms, 36 k-points, spin-polarised): 16 s on 4 vCPUs (AMD EPYC).", "PBEsol+U single point (20 atoms, 140 k-points, spin-polarised): 20 s on 16 vCPUs (AMD EPYC).", "PBEsol+U relaxation (20 atoms, 36 k-points, spin-polarised, 5 steps): 11 s on 16 vCPUs (AMD EPYC).", "PBEsol+U single point with band energies, 2 runs (20 atoms, 140 k-points, spin-polarised): 22 s (bands at 29 k-points) and 29 s (bands at 129 k-points) on 16 vCPUs (AMD EPYC).", "PBEsol+U DFPT permittivity and Born charges with their ground state (20 atoms, 60 k-points, further k-points of its own for the field's response, spin-polarised): 58 s on 16 vCPUs (AMD EPYC).", "phonopy, phonon spectrum and thermal properties from given force constants (10 atoms): 4 s on 4 vCPUs (AMD EPYC).", "phonopy, phonon density of states from given force constants (10 atoms): 3 s on 4 vCPUs (AMD EPYC).", "phonopy, phonon dispersion from given force constants (10 atoms): 2 s on 4 vCPUs (AMD EPYC).", "Together these used 21 vCPU-hours."]}}